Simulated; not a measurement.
{"formula": "Pd3CuZn6", "space_group": "P2_1/m", "property": "relaxed structure and formation energy", "method": {"name": "r²SCAN", "program": "dft", "known_error": "On alloys and other crystals with few anions or none in our tests, it missed measured formation enthalpies by 0.05 eV per atom and volumes by 1.5% on average. Its competing phases and elements may have used any of our builds. Put on one zero, their energies agreed within 0.13 meV per atom in nine of ten, but about one magnetic run in fifty ended in another state."}, "notes": ["A learned potential took the relaxation's first steps, and DFT finished it. No distortion of lower symmetry was looked for, except any that an order of spins or orbitals brings, so the crystal may be unstable against one.", "The hull is built from a list of measured and predicted phases of these elements, in the same method. Most of those were relaxed by a learned potential and then loosely by DFT, which in a few left the potential's cell as it was.", "In our tests the cohesive energies of 22 transition metals missed by 0.4 eV per atom on average, and a compound carries its elements' errors in proportion.", "The states at the Fermi level are averaged over about 0.1 eV.", "A label such as Pd1 counts that element's sites, in the structure's order.", "The formation energy is relative to fcc Pd (ferromagnetic in r²SCAN, unlike the real metal; the moments lower that metal by about 10 meV per Pd atom), fcc Cu and hcp Zn.", "Our list of phases has no other structure of this formula, so none was compared."], "structure": {"cell": {"a": 7.163, "b": 4.355, "c": 9.427, "beta": 111.49}, "sites": [["Pd", "2e", 0.0791, 0.25, 0.2221], ["Pd", "2e", 0.2985, 0.25, 0.0193], ["Pd", "2e", 0.6714, 0.25, 0.6195], ["Cu", "2e", 0.8938, 0.25, 0.4318], ["Zn", "2e", 0.0798, 0.25, 0.7154], ["Zn", "2e", 0.2749, 0.25, 0.5222], ["Zn", "2e", 0.4888, 0.25, 0.3245], ["Zn", "2e", 0.5, 0.25, 0.8314], ["Zn", "2e", 0.697, 0.25, 0.1399], ["Zn", "2e", 0.8939, 0.25, 0.9239]], "relaxed_in": "r²SCAN", "before_relaxation": {"source": "a calculated one from the Alexandria database", "space_group": "P2_1/m", "cell": {"a": 7.262, "b": 4.419, "c": 9.528, "beta": 110.72}, "sites": [["Pd", "2e", 0.0815, 0.25, 0.223], ["Pd", "2e", 0.3005, 0.25, 0.0203], ["Pd", "2e", 0.6725, 0.25, 0.6201], ["Cu", "2e", 0.8959, 0.25, 0.4325], ["Zn", "2e", 0.0793, 0.25, 0.7158], ["Zn", "2e", 0.2759, 0.25, 0.5226], ["Zn", "2e", 0.4893, 0.25, 0.3255], ["Zn", "2e", 0.5026, 0.25, 0.8319], ["Zn", "2e", 0.6989, 0.25, 0.1394], ["Zn", "2e", 0.8961, 0.25, 0.9255]]}}, "values": {"formation_energy_eV_per_atom": -0.384, "energy_above_hull_meV_per_atom": 28, "cohesive_energy_eV_per_atom": 2.89, "band_gap_eV": 0.0, "states_at_fermi_level_per_eV_per_atom": 0.29, "unenhanced_sommerfeld_coefficient_mJ_per_K2_per_mol_of_atoms": 0.68, "density_g_per_cm3": 9.41, "volume_Å3_per_atom": 13.68, "magnetic_order": "none", "dimensions_of_bonding": 3, "is_polar": false, "nearest_neighbours_Å": {"Cu–Zn": 2.51, "Pd–Zn": 2.56, "Zn–Zn": 2.63}, "neighbours": {"Pd1": "8 Zn at 2.56 to 2.73 Å, 1 Cu at 2.76 Å and 3 Pd (2 at 2.87 and 1 at 2.89 Å) [anticuboctahedron]", "Pd2": "11 Zn at 2.65 to 2.73 Å and 1 Pd at 2.89 Å [anticuboctahedron]", "Pd3": "9 Zn at 2.60 to 2.73 Å, 1 Cu at 2.78 Å and 2 Pd at 2.87 Å [anticuboctahedron]", "Cu": "8 Zn at 2.51 to 2.70 Å, 2 Cu at 2.70 Å and 2 Pd at 2.76 and 2.78 Å [anticuboctahedron]", "Zn1 and Zn2": "3 Cu at 2.51 to 2.63 Å, 4 Pd at 2.62 to 2.73 Å and 5 Zn at 2.67 to 2.81 Å [anticuboctahedron]", "Zn3": "5 Pd (3 at 2.60, 1 at 2.70 and 1 at 2.73 Å), 6 Zn (2 at 2.64, 1 at 2.68 and 3 at 2.81 Å) and 1 Cu at 2.70 Å [anticuboctahedron]", "Zn4": "8 Zn at 2.63 to 2.80 Å and 4 Pd (1 at 2.66, 1 at 2.70 and 2 at 2.71 Å) [anticuboctahedron]", "Zn5": "4 Pd (1 at 2.56, 2 at 2.65 and 1 at 2.66 Å), 1 Cu at 2.59 Å and 7 Zn at 2.66 to 2.87 Å [anticuboctahedron]", "Zn6": "7 Pd at 2.62 to 2.73 Å and 5 Zn at 2.63 to 2.87 Å [anticuboctahedron]"}, "lowest_mixture_of_other_formulas": [{"formula": "PdZn", "space_group": "P4/mmm", "share_of_atoms": 0.46, "formation_energy_eV_per_atom": -0.596, "structure_is_from": "the Materials Project"}, {"formula": "PdZn3", "space_group": "I4/mmm", "share_of_atoms": 0.28, "formation_energy_eV_per_atom": -0.376, "structure_is_from": "the Materials Project"}, {"formula": "Cu5Zn8", "space_group": "I-43m", "share_of_atoms": 0.26, "formation_energy_eV_per_atom": -0.126, "structure_is_from": "the Materials Project"}], "energy_above_that_mixture_meV_per_atom": 28}, "notes_on_the_results": {"notes": ["No lower state came from starting with parallel spins."]}, "run_times": {"relaxation_and_ground_state": ["The learned potential PET-MAD, first guess at the structure, which DFT may not use (20 atoms): 13 s on 4 vCPUs (AMD EPYC).", "r²SCAN single point (20 atoms, 36 k-points, spin-polarised): 54 s on 4 vCPUs (Intel Xeon).", "r²SCAN single point, 4 runs (20 atoms): from 11 s (120 k-points, light settings) to 43 s (324 k-points) on 16 vCPUs (Intel Xeon), summing to 90 s.", "r²SCAN relaxation, 2 runs (20 atoms): 26 s (140 k-points, 5 steps) and 63 s (324 k-points, 4 steps) on 16 vCPUs.", "r²SCAN single point with band energies (20 atoms, 168 k-points, bands at 252 k-points): 1.7 min on 16 vCPUs (AMD EPYC).", "Together these used 80 vCPU-minutes."]}}